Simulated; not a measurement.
{"formula": "Zr4AuInN2", "space_group": "P-6m2", "property": "Mössbauer parameters", "of": {"nucleus": "197Au"}, "method": {"name": "r²SCAN", "program": "dft", "known_error": "Those of linear gold(I) were 11 to 38% too small, and those of square-planar gold(III) up to 1.9 mm/s off, most of all where the measured one is near zero."}, "notes": ["Spin–orbit coupling is left out, which can move the gradients at and beside Au and In. In our tests it moved some heavy elements' by next to nothing, and Bi's in Bi₂Se₃ by over half.", "The line was fitted to shifts from −1.47 to +2.45 mm/s, so one outside that range may be further off."], "structure": {"cell": {"a": 3.306, "c": 14.372}, "sites": [["Zr", "2g", 0, 0, 0.3281], ["Zr", "2h", "1/3", "2/3", 0.1557], ["Au", "1a", 0, 0, 0], ["In", "1d", "1/3", "2/3", 0.5], ["N", "2i", "2/3", "1/3", 0.2413]], "relaxed_in": "r²SCAN", "starting_structure": "a calculated one from the Open Quantum Materials Database"}, "values": {"sites": {"Au": {"isomer_shift_mm_per_s": null, "quadrupole_splitting_mm_per_s": -5.45, "Vzz_1e21_V_per_m2": -51.4, "asymmetry": 0, "Vzz_axis": "along c"}}}, "ground_state": {"method": "r²SCAN", "program": "dft", "energy_above_hull_meV_per_atom": 55, "magnetic_order": "none"}, "notes_on_the_results": {"notes": ["The parameters are for atoms at rest. Velocities are for the γ ray of 77.3 keV. The splitting has the sign of eQVzz, for the ground level's tabulated quadrupole moment Q of +547 mb (Stone, IAEA, INDC(NDS)-0833, 2021).", "At Au the isomer shift comes out as +5.71 mm/s.", "By Löwdin's projections in the DFT code, Au's d orbitals hold 9.56 electrons, and dxy + dx²−y² − (dxz + dyz)/2 − dz² is +0.09, with z along the axis of Vzz. These counts move charge from anions to cations, so they compare only between sites with like neighbours, and to about 0.03 electron. A positive imbalance makes Vzz more positive, but uneven p orbitals, which aren't counted, often outweigh it.", "The isomer shift is against a source in Pt, from the density at the nucleus by a straight line that is fitted to the measured shifts of 12 sites. It misses those by nearly a fifth of their range, so the shift isn't given as a value."]}, "run_times": {"this_property": ["r²SCAN single point with electric field gradients (8 atoms, 3,750 k-points): 1.9 min on 4 vCPUs (Intel Xeon).", "r²SCAN single point with electric field gradients on a coarser k-mesh as a check (8 atoms, 1,805 k-points): 47 s on 4 vCPUs (Intel Xeon).", "r²SCAN single point (8 atoms, 900 k-points): 20 s on 4 vCPUs (AMD EPYC).", "Together these used 12 vCPU-minutes."]}}